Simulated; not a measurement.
{"formula": "BaBe2Si2O7", "space_group": "Pmn2_1", "property": "point defect", "of": {"defect": "Be vacancy"}, "method": {"name": "HSE06 supercell at one k-point, with the atoms held where r²SCAN left them after a search in PBEsol, and corrected for its size", "program": "VASP 6.6.1, with our DFT code for the band gap and the permittivities, and pydefect 0.10.1 for the correction"}, "notes": ["Charges from +4 to −2 were calculated, in a supercell of 96 atoms whose images lie 9.8 Å apart. There, at one mean-value k-point, away from Γ, VASP relaxed 52 defect structures with PBEsol, and then, with r²SCAN, the best at each charge that the defect held. A relaxation stops, often at its first step in the second functional, once it is predicted to gain under 4 meV more in the first or 8 meV in the second, and that gain is counted. One that runs out of steps may have up to 50 meV left. The size correction (after Kumagai and Oba) uses a static permittivity of 8.7 to 9.5 by axis.", "VASP then ran HSE06 on six of the defect's structures and on the perfect cell, with the atoms held. Those are the states that were stable in r²SCAN or might become so, and the hybrid hasn't tested any other charge. The valence-band top is the perfect cell's highest level, moved by r²SCAN's step from its k-point to the true top, and the gap of 7.6 eV is HSE06's by our DFT code.", "Only the nearest neighbours are listed, so longer bonds may be left out.", "The remaining notes are on the crystal's structure and ground state.", "The gap in r²SCAN is typically 20 to 30% too narrow, by our tests."], "caution": "Some of these results are doubtful; see the notes after them.", "structure": {"cell": {"a": 11.648, "b": 4.918, "c": 4.675}, "sites": [["Ba", "2a", 0, 0.2027, 0], ["Be", "4b", 0.2491, 0.8308, 0.007], ["Si", "4b", 0.1285, 0.675, 0.5209], ["O", "2a", 0, 0.7751, 0.4093], ["O", "4b", 0.133, 0.7302, 0.8603], ["O", "4b", 0.1394, 0.3553, 0.4522], ["O", "4b", 0.2231, 0.8663, 0.3579]], "relaxed_in": "r²SCAN", "starting_structure": "a measured one from the Crystallography Open Database"}, "values": {"host_band_gap_eV": 7.64, "stable_charges": [3, 2, 0, -2], "further_charges_may_be_stable": true, "transition_levels": [{"charges": "+3/+2", "above_valence_band_eV": 0.09, "below_conduction_band_eV": 7.55}, {"charges": "+2/0", "above_valence_band_eV": 1.09, "below_conduction_band_eV": 6.55}, {"charges": "0/-2", "above_valence_band_eV": 2.21, "below_conduction_band_eV": 5.43}]}, "ground_state": {"method": "r²SCAN", "program": "our DFT code", "energy_above_hull_meV_per_atom": 0, "magnetic_order": "none"}, "notes_on_the_results": {"notes": ["As the Fermi level rises through the gap, the defect's charge goes from +3 to +2, then 0, then −2. (+3/+2) lies 0.09 eV above the valence-band top and 7.55 eV below the conduction-band bottom. (+2/0) lies 1.09 eV above the valence-band top and 6.55 eV below the conduction-band bottom. It takes more than one electron at once (negative U), and there the charge +1 lies 0.51 eV higher. (0/−2) lies 2.21 eV above the valence-band top and 5.43 eV below the conduction-band bottom. It takes more than one electron at once (negative U), and there the charge −1 lies 0.24 eV higher.", "Counting from the valence-band top, the study from r²SCAN's energies, in the same gap, has (+3/+2) at 0.41 eV; (+2/0) at 1.06 eV; (0/−1) at 2.12 eV; (−1/−2) at 2.25 eV.", "At a charge of −2, its 4 nearest O (at first 1.59 to 1.68 Å away) move about 0.25 Å outwards. At a charge of 0, its 4 nearest O (at first 1.59 to 1.68 Å away) move by up to 0.2 Å outwards and 0.3 Å inwards, and two O have formed a bond of 1.49 Å. At a charge of +2, one O atom nearby moves 1.4 Å, into the empty site, and then has 2 O at 1.43 to 1.49 Å. At a charge of +3, with one unpaired electron and 62% of the atoms' spin on one O, one O atom nearby moves 1.5 Å, into the empty site, and then has 2 O at 1.42 to 1.49 Å.", "At a charge of +3, HSE06 leaves a force of 1.2 eV/Å, net of any in the perfect cell, on an atom, so that state might gain up to some tenths of an eV by relaxing.", "At a charge of 0 or above, the vacancy's holes can bond the anions around it in many ways. So further starting structures brought those anions together, or moved one towards the empty site. The most promising new structures, if any, were also relaxed in r²SCAN, and count where it finds them clearly lower. A still lower one isn't ruled out. That near the valence-band top, and at so high a charge, (+3/+2) may not lie in the gap at all, given the error of the correction for the cell's size.", "The study in r²SCAN has these doubts, which the hybrid hasn't tested. With the Fermi level at the valence-band top, Si on Be's site and a distant vacancy of Si together cost 2.9 eV less, so there this vacancy may turn into such a pair.", "In the study in r²SCAN, the last hole at a charge of +3 and +2 is bound hardly more deeply, if at all, than one that traps itself in the perfect crystal, which gains 0.97 eV with its self-interaction avoided. So it may belong or pass to the host, and those charges may not be stable. HSE06 often makes so wide a gap too narrow, by a few tenths of an eV or, in the widest, by over 2 eV, so levels may lie further from one edge or both than is given, and one just inside the true gap may be missed."], "on_the_method": {"known_error": "This sort of defect wasn't checked systematically, but donors' levels deeper than 0.1 eV were 0.3 eV from measured ones on average, and anion vacancies' 0.5 eV."}}, "run_times": {"this_property": ["Our DFT code, r²SCAN single point (24 atoms, 32 k-points): 13 s on 4 vCPUs (AMD EPYC).", "Our DFT code, HSE06 single point with band energies (24 atoms, 18 k-points, bands at 2 k-points): 61 s on 16 vCPUs (AMD EPYC).", "Our DFT code, r²SCAN single point with band energies (24 atoms, 72 k-points, bands at 4 k-points): 24 s on 4 vCPUs (AMD EPYC).", "Our DFT code, r²SCAN DFPT Γ-point phonons, permittivity and Born charges with their ground state (24 atoms, 32 k-points, further k-points of its own for the field's response): 42 s on 16 vCPUs (AMD EPYC).", "pydefect, finite-size charge corrections, 54 runs: 2 to 4 s each on 4 vCPUs, summing to 2.0 min.", "Its runs, timed or not, include those on the perfect crystal, and the semilocal search for the defect's structures."]}}